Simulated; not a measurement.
{"formula": "Pd9InBi2", "space_group": "P4/mmm", "property": "Bader charges", "method": {"name": "r²SCAN, with Bader's analysis of the density", "program": "our DFT code", "known_error": "In our tests on over 100 crystals, our DFT code's and VASP's mean charges of an element differed by 0.01 e in the median, and by about 0.3 e at most, in perchlorates, where our DFT code's match a calculation with all the electrons."}, "notes": ["Sites are numbered by element in the order of the structure's list, and are given only where an element's atoms differ by 0.05 e or more.", "A Bader charge is not an oxidation state: in a salt it's usually smaller, and in an alloy it also counts how the atoms share the space.", "Our own script averages the atoms' charges, and gives any maximum of the density on a bond between two like atoms of a non-metal or metalloid to those atoms.", "Electrons between the atoms, as in an electride, count as an atom's unless the density has a maximum there.", "The values leave out spin–orbit coupling."], "structure": {"cell": {"a": 4.071, "c": 12.155}, "sites": [["Pd", "1a", 0, 0, 0], ["Pd", "2e", 0, 0.5, 0.5], ["Pd", "2g", 0, 0, 0.3337], ["Pd", "4i", 0, 0.5, 0.1611], ["In", "1c", 0.5, 0.5, 0], ["Bi", "2h", 0.5, 0.5, 0.3266]], "relaxed_in": "r²SCAN", "starting_structure": "a calculated one from the Alexandria database"}, "values": {"mean_charges_e": {"Pd": -0.25, "In": 0.82, "Bi": 0.7}, "charges_of_unlike_sites_e": {"Pd1": -0.26, "Pd2": -0.21, "Pd3": -0.23, "Pd4": -0.27}, "mean_basin_volumes_Å3": {"Pd": 16.6, "In": 14.9, "Bi": 18.6}}, "ground_state": {"method": "r²SCAN", "program": "our DFT code", "energy_above_hull_meV_per_atom": 4, "magnetic_order": "none"}, "notes_on_the_results": {"notes": ["The remaining notes are on the crystal's structure and ground state.", "Spin–orbit coupling takes the ground state's density of states at the Fermi level from 0.31 to 0.39 per eV per atom."]}, "run_times": {"this_property": ["Our DFT code, r²SCAN single point with Bader charges (12 atoms, 432 k-points): 36 s on 4 vCPUs (AMD EPYC)."]}}